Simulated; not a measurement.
{"formula": "ZrCrSi", "space_group": "P4/nmm", "property": "relaxed structure and formation energy", "method": {"name": "r²SCAN", "program": "dft", "known_error": "On magnetic metals in our tests, it missed measured formation enthalpies by 0.08 eV per atom and volumes by 2% on average. Its competing phases and elements may have used any of our builds. Put on one zero, their energies agreed within 0.13 meV per atom in nine of ten, but about one magnetic run in fifty ended in another state."}, "notes": ["The hull is built from a list of measured and predicted phases of these elements, in the same method. Most of those were relaxed by a learned potential and then loosely by DFT, which in a few left the potential's cell as it was.", "In our tests the cohesive energies of 22 transition metals missed by 0.4 eV per atom on average, and a compound carries its elements' errors in proportion.", "The states at the Fermi level are averaged over about 0.1 eV.", "The formation energy is relative to ω-Zr (lower in r²SCAN than its usual form), antiferromagnetic bcc Cr and diamond Si.", "r²SCAN puts the magnetic metals Cr, Fe and Co too low in energy beside many of their compounds, so one that has been made can seem unstable, most of all where that element is among its competing phases. In our tests, the formation energies of CoSb, Co₂P, Zr₂Co, HfCo₂, FeGe, FeSi and Cr₃Si lay about 0.1 to 0.2 eV per atom above measured ones, but those of Pt's alloys with Cr or Fe (CrPt₃, FePt, FePt₃ and Fe₃Pt) lay about as far below.", "r²SCAN can give a metal moments that are too large, or that the real one lacks, and can choose the wrong order.", "r²SCAN's large moments on Cr made several metals' volumes over 5% too large in our tests."], "structure": {"origin_choice": 2, "cell": {"a": 3.753, "c": 7.061}, "sites": [["Zr", "2c", 0.25, 0.25, 0.354], ["Cr", "2a", 0.75, 0.25, 0], ["Si", "2c", 0.25, 0.25, 0.7516]], "relaxed_in": "r²SCAN", "before_relaxation": {"source": "a calculated one from the Alexandria database", "space_group": "Pmmn", "origin_choice": 2, "cell": {"a": 3.44, "b": 3.886, "c": 7.034}, "sites": [["Zr", "2a", 0.25, 0.25, 0.1479], ["Cr", "2b", 0.25, 0.75, 0.5066], ["Si", "2a", 0.25, 0.25, 0.7385]]}}, "values": {"formation_energy_eV_per_atom": -0.658, "energy_above_hull_meV_per_atom": 0, "cohesive_energy_eV_per_atom": 5.27, "band_gap_eV": 0.0, "states_at_fermi_level_per_eV_per_atom": 0.38, "unenhanced_sommerfeld_coefficient_mJ_per_K2_per_mol_of_atoms": 0.89, "density_g_per_cm3": 5.72, "volume_Å3_per_atom": 16.58, "magnetic_order": "antiferromagnetic", "kind_of_order_is_decided_in_this_method": true, "net_moment_μB_per_formula_unit": 0.0, "dimensions_of_bonding": 3, "is_polar": false, "nearest_neighbours_Å": {"Cr–Si": 2.57, "Zr–Si": 2.76}, "neighbours": {"Zr": "5 Si (4 at 2.76 and 1 at 2.81 Å), 4 Cr at 3.13 Å and 8 Zr (4 at 3.36 and 4 at 3.75 Å)", "Cr": "4 Si at 2.57 Å, 4 Cr at 2.65 Å and 4 Zr at 3.13 Å [cuboctahedron]", "Si": "4 Cr at 2.57 Å and 5 Zr (4 at 2.76 and 1 at 2.81 Å)"}, "shortest_distances_of_other_pairs_Å": {"Si–Si": 3.75}, "lowest_mixture_of_other_formulas": [{"formula": "ZrSi", "space_group": "Cmcm", "share_of_atoms": 0.667, "formation_energy_eV_per_atom": -0.98, "structure_is_from": "the Materials Project"}, {"formula": "Cr", "share_of_atoms": 0.333}], "energy_above_that_mixture_meV_per_atom": -4}, "notes_on_the_results": {"notes": ["DFT reaches this structure both by itself and after a learned potential has taken the relaxation's first steps. No distortion of lower symmetry was looked for, except any that an order of spins or orbitals brings, so the crystal may be unstable against one.", "The crystal's relaxation began in space group Pmmn with 6 atoms in the primitive cell, and ended within 0.03 Å of the higher symmetry of space group P4/nmm.", "Another structure of this formula, one from the Materials Project in space group Pnma, lies 25 meV per atom above the crystal.", "The relaxed crystal is itself among the listed phases, one built by analogy with a form of ZrVSi."]}, "run_times": {"relaxation_and_ground_state": ["The learned potential PET-OMat, first guess at the structure, which DFT may not use (6 atoms): 8 s on 4 vCPUs (AMD EPYC).", "r²SCAN single point, 30 runs: from 8 s (6 atoms, 378 k-points, light settings) to 81 s (12 atoms, 168 k-points, spin-polarised, light settings) on 4 vCPUs (Intel Xeon), summing to 10 min.", "r²SCAN single point, 12 runs (12 atoms, spin-polarised): from 5 s (150 k-points, light settings) to 29 s (189 k-points, light settings) on 16 vCPUs, summing to 2.8 min.", "r²SCAN relaxation, 2 runs (6 atoms): 12 s (168 k-points, 5 steps) and 27 s (392 k-points, 9 steps) on 4 vCPUs (Intel Xeon).", "r²SCAN relaxation, 10 runs (spin-polarised): from 11 s (12 atoms, 200 k-points, 2 steps) to 36 s (12 atoms, 192 k-points, 6 steps) on 16 vCPUs, summing to 3.3 min.", "r²SCAN single point with band energies (12 atoms, 484 k-points, bands at 130 k-points, spin-polarised): 30 s on 16 vCPUs (Intel Xeon).", "Together these used 2.5 vCPU-hours."]}}